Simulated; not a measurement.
{"formula": "BaYCuTe3", "space_group": "Cmcm", "property": "point defect", "of": {"defect": "N on Te's site", "site": ["Te", "4c", 0, 0.9306, 0.25]}, "method": {"name": "HSE06 supercell at one k-point, with the atoms held where r²SCAN+rVV10 left them after a search in PBEsol, and corrected for its size", "program": "VASP 6.6.1, with our DFT code for the band gap and the permittivities, and pydefect 0.10.1 for the correction"}, "notes": ["Charges from +1 to −1 were calculated, in a supercell of 48 atoms whose images lie 9.9 Å apart. There, at one mean-value k-point, away from Γ, VASP relaxed twelve defect structures with PBEsol, and then, with r²SCAN+rVV10, the best at each charge that the defect held. A relaxation stops, often at its first step in the second functional, once it is predicted to gain under 4 meV more in the first or 8 meV in the second, and that gain is counted. One that runs out of steps may have up to 50 meV left. The size correction (after Kumagai and Oba) uses a static permittivity of 13.5 to 17.6 by axis. Of two sites it is on the one that is lowest at a charge of −1, by 0.05 eV in PBEsol. Its other charges were started only there, and on another site its levels may differ.", "Only the nearest neighbours are listed, so longer bonds may be left out.", "A shallow level's depth isn't the hybrid's own, since the model takes its mass and permittivity from the study in r²SCAN.", "The remaining notes are on the crystal's structure and ground state.", "r²SCAN+rVV10 puts Cu's and Ag's filled d levels too high, so such a compound's gap is typically 0.6 to 1.1 eV too narrow, and can close.", "With spin–orbit coupling a gap in r²SCAN+rVV10 is usually too narrow, so it needn't be nearer the real one than the gap without."], "caution": "Some of these results are doubtful; see the notes after them.", "structure": {"cell": {"a": 4.41, "b": 14.79, "c": 11.355}, "sites": [["Ba", "4c", 0, 0.2507, 0.25], ["Y", "4a", 0, 0, 0], ["Cu", "4c", 0, 0.5334, 0.25], ["Te", "4c", 0, 0.9306, 0.25], ["Te", "8f", 0, 0.3625, 0.5613]], "relaxed_in": "r²SCAN+rVV10", "starting_structure": "a measured one from the Crystallography Open Database"}, "values": {"host_band_gap_eV": 1.16, "stable_charges": [0, -1], "transition_levels": [{"charges": "0/-1", "above_valence_band_eV": 0.02, "below_conduction_band_eV": 1.14, "kind": "shallow acceptor"}]}, "ground_state": {"method": "r²SCAN+rVV10", "program": "our DFT code", "energy_above_hull_meV_per_atom": 0, "magnetic_order": "none"}, "notes_on_the_results": {"notes": ["VASP then ran HSE06 on two of the defect's structures and on the perfect cell, with the atoms held. Those are the states that were stable in r²SCAN or might become so, and the hybrid hasn't tested any other charge. The valence-band top is the perfect cell's highest level, moved by r²SCAN's step from its k-point to the true top, and the gap of 1.2 eV is HSE06's by our DFT code. These values leave out spin–orbit coupling, which narrows the ground state's gap by 0.19 eV.", "As the Fermi level rises through the gap, the defect's charge goes from 0 to −1. (0/−1) is shallow: no deeper state of its hole was found, and a hydrogen-like model with a calculated band mass of 0.41 free-electron masses binds it by roughly 0.023 eV. No positive state was found to be stable in the gap.", "Counting from the valence-band top, the study from r²SCAN+rVV10's energies, in the same gap, has (0/−1) shallow, about 0.023 eV from the valence-band top by a hydrogen-like model.", "At a charge of −1, it has 1 Cu at 2.09 Å, 2 Y at 2.18 Å and 1 Ba at 2.87 Å, where Te had 2 Cu at 2.68 Å, 2 Y at 3.02 Å and 2 Ba at 3.46 Å (of which 1 Ba is now 3.73 Å away and 1 Cu is now 3.69 Å away), and lies 0.4 Å off the site, and 2 Y atoms have moved 0.8 Å towards the defect's site.", "In HSE06 some of the charge is in a band at a charge of 0, so that state is left out.", "These further numbers aren't settled. A state at a charge of 0 isn't counted, since some of the charge is in a band. If it is counted, then by HSE06's own states, at 0 and −1, (0/−1) lies 0.09 eV inside the valence band. The energy of so spread a hole depends on the cell. At its one k-point, the perfect crystal's highest filled level lies 0.28 eV below the valence-band top, and the hole gains up to 0.09 eV by exchange with itself."], "on_the_method": {"known_error": "Only two deep acceptors' levels were checked, which were 0.06 and 0.13 eV deeper than measured."}}, "run_times": {"this_property": ["Our DFT code, r²SCAN single point, 2 runs (12 atoms): 10 s (24 k-points) and 18 s (120 k-points) on 4 vCPUs (AMD EPYC).", "Our DFT code, r²SCAN single point with band energies (12 atoms, 80 k-points, bands at 82 k-points): 15 s on 16 vCPUs (AMD EPYC).", "Our DFT code, r²SCAN single point with band energies (12 atoms, 80 k-points, bands at 17 k-points): 11 s on 4 vCPUs (AMD EPYC).", "Our DFT code, HSE06 single point with band energies (12 atoms, 48 k-points, bands at 1 k-point): 3.0 min on 16 vCPUs (AMD EPYC).", "Our DFT code, HSE06 single point (12 atoms, 48 k-points): 2.6 min on 16 vCPUs (AMD EPYC).", "Our DFT code, r²SCAN single point with band energies (12 atoms, 81 k-points, bands at 4 k-points): 20 s on 4 vCPUs (AMD EPYC).", "Our DFT code, r²SCAN DFPT Γ-point phonons, permittivity and Born charges with their ground state (12 atoms, 80 k-points, 605-point k-mesh for the density and further k-points of its own for the field's response): 2.7 min on 16 vCPUs (AMD EPYC).", "pydefect, finite-size charge corrections, 12 runs: 2 to 3 s each on 4 vCPUs (AMD EPYC), summing to 28 s.", "Its runs, timed or not, include those on the perfect crystal, and the semilocal search for the defect's structures."]}}